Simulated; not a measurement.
{"subject": "a clean grain boundary", "material": "Re (hcp)", "boundary": "(31-44) twin boundary", "method": "Plane-wave PAW DFT in our DFT code, at 0 K, without vibrations or spin–orbit coupling. The cell is a periodic bicrystal of 80 atoms, with two equivalent boundaries about 12 Å apart. r²SCAN relaxed its atoms (to 0.01 eV/Å, from a shaken start in place of the program's test for saddles) and its third vector, with the other two held at r²SCAN's bulk lattice. The boundary's energy is the bicrystal's excess over the perfect crystal, on the same k-points in the plane. The work of separation is the energy to part one boundary into two faces in the same repeat, so it has no plastic work and no larger reconstruction. The faces are as the cut leaves them, and may keep part of the boundary. r²SCAN relaxed the faces on a coarser mesh, and their energy is on the bicrystal's. The values in PBEsol and RPBE are single points on r²SCAN's structures, scaled evenly to each method's own bulk volume. The bicrystal's mesh has 64 k-points, a Gaussian smearing of 0.15 eV is extrapolated to none, and the smooth cutoff's middle is 450 eV in r²SCAN, 450 eV in PBEsol and 450 eV in RPBE. The search for lower electronic states was on for these energies.", "search": "Potentials only proposed the structures. 526 trials, many with annealing, varied the grains' slide and the boundary's number of atoms, in repeats of up to 2 coincidence cells. Most ran on the learned potential NEP89, and the learned potential PET-MAD ranked the best. The first two searches, which were independent, ended on the same energy. r²SCAN relaxed 4 candidates, and this is the lowest that ended soundly, or the simplest within 0.003 J/m² plus 0.7% of it. The cut is the weakest that the potential found among 80 flat and wavy ones, with the two weakest compared in r²SCAN.", "lab_check": "This sort missed its lab check, of clean boundaries in metals. The median of three of our higher-energy boundaries stood for a polycrystal. The energies were measured hot, and ours are at 0 K. Works of separation are unchecked.", "our_tests": "These are of samples from all our crystals. Of 62 boundaries searched again, about three times as long and from other seeds, 4 fell by 3 to 5% in energy and no other by over 1%. In 30, grains 1.7 times as thick changed the energy by 1.3% on average (at most 6.5%), and the excess volume by 0.03 Å (10% of its mean). Relaxing 13 again, with no symmetry and the program's own tolerances and test for saddles, left 12 within 0.5%, while one grain of the other transformed. On six, VASP's r²SCAN was within 3% of our DFT code's in the work of separation, and in the energy within 4%, or 0.003 J/m² for a twin of 0.02.", "doubts": ["Some of these results are doubtful; see the notes after them."], "geometry": {"relation": "The upper grain is the lower one turned by 180° about the boundary's normal.", "disorientation_deg": 67, "lower_grain's_directions": {"x": "[11-2-3]"}, "r²SCAN_lattice_constants_A": [2.758, 2.758, 4.462], "in_series": ["twins by 180° about the boundary's normal"]}, "boundary_energy_J_m2": {"r²SCAN": 1.66, "PBEsol": 1.85, "RPBE": 1.613}, "work_of_separation_J_m2": {"r²SCAN": 5.81, "PBEsol": 5.99, "RPBE": 4.99}, "agreement": "The methods agree on the sign of the boundary's energy, and span 14% of r²SCAN's value. The methods agree on the sign of the work of separation, and span 17% of r²SCAN's value.", "r²SCAN_plain_faces": {"about": "r²SCAN relaxed the perfect crystal's slab, 14 Å thick or more and in its smallest repeat, at the flat cut on this plane that the potential found weakest. Where the grains' planes differ, it's the mean of their two slabs. The work to those faces is the work of that cleaving less the boundary's energy.", "work_of_cleaving_the_perfect_crystal_J_m2": 7.45, "work_of_separation_to_those_faces_J_m2": 5.79}, "r²SCAN_form": {"about": "A bond joins atoms within 3.32 Å. An atom is disturbed if its nearest shells, of twelve or more atoms, lie, as a root mean square, over a tenth of the shortest bond from their places in either grain. A hole's radius is the distance from its middle to the nearest nucleus. Counts are for one boundary.", "excess_volume_A3_per_A2": 0.25, "repeat_in_coincidence_cells": 1, "repeat's_area_A2": 51.6, "the_boundary's_plane_is": "no mirror or glide plane", "disturbed_atoms_per_nm2": 34.9, "net_bonds_missing_per_nm2": 7.8, "bonds_cut_in_separation_per_nm2": 46.5, "shortest_distances_A": {"bicrystal": {"Re–Re": 2.53}, "bulk": {"Re–Re": 2.74}}, "roomiest_hole's_radius_A": {"bicrystal": 2.04, "bulk": 1.94}}, "r²SCAN_sites": {"about": "The 12 most disturbed of the boundary's unlike sites, and then the bulk's.", "columns": ["element", "height_over_the_boundary_A", "in_each_repeat", "bonds", "shortest_bond_A", "mean_bond_A", "voronoi_volume_A3", "bader_charge_e"], "rows": [["Re", 0.42, 1, 11, 2.57, 2.75, 15.1, 0.0], ["Re", -0.81, 1, 11, 2.56, 2.75, 15.1, -0.02], ["Re", 0.27, 1, 11, 2.54, 2.74, 14.6, -0.09], ["Re", 0.29, 1, 12, 2.57, 2.87, 16.5, 0.02], ["Re", -0.68, 1, 11, 2.53, 2.73, 14.5, -0.1], ["Re", 1.55, 1, 14, 2.57, 2.95, 16.7, 0.05], ["Re", 1.94, 1, 11, 2.54, 2.72, 14.6, -0.04], ["Re", 1.23, 1, 11, 2.53, 2.81, 15.7, 0.0], ["Re", -2.35, 1, 11, 2.57, 2.72, 14.6, -0.02], ["Re", 0.88, 1, 11, 2.57, 2.78, 15.7, -0.02], ["Re", -0.79, 1, 13, 2.53, 2.88, 16.1, 0.01], ["Re", -2.13, 1, 13, 2.56, 2.9, 16.5, 0.04], ["Re", "bulk", null, 12, 2.74, 2.75, 14.7, 0.0]]}, "r²SCAN_other_forms": [{"repeat_in_coincidence_cells": 2, "boundary_energy_J_m2": 1.778, "excess_volume_A3_per_A2": 0.2}, {"repeat_in_coincidence_cells": 1, "boundary_energy_J_m2": 1.795, "excess_volume_A3_per_A2": 0.19}], "r²SCAN_structure": {"about": "The relaxed bicrystal, in Cartesian Å. One boundary lies at z = 11.64, and the other at about 0.", "cell": [[5.246, 0.0, 0.0], [1.45, 9.839, 0.0], [0.0, 0.0, 23.287]], "atoms": ["Re 3.20 2.78 0.27", "Re 4.37 5.17 0.29", "Re 0.65 2.00 0.42", "Re 1.58 4.73 0.88", "Re 5.67 8.14 1.23", "Re 2.80 7.16 1.55", "Re 3.17 9.79 1.55", "Re 4.21 0.74 1.94", "Re 5.00 3.39 2.41", "Re 2.34 2.58 2.66", "Re 5.75 5.94 2.95", "Re 3.19 5.14 3.12", "Re 1.35 8.59 3.63", "Re 4.00 7.84 3.67", "Re 0.56 1.29 4.06", "Re 3.13 0.58 4.32", "Re 1.25 3.94 4.68", "Re 3.93 3.13 4.88", "Re 2.06 6.52 5.21", "Re 4.66 5.77 5.38", "Re 2.76 9.12 5.86", "Re 5.37 8.37 6.02", "Re 2.02 1.90 6.39", "Re 4.71 1.10 6.57", "Re 2.81 4.48 6.94", "Re 5.37 3.73 7.17", "Re 3.40 7.07 7.56", "Re 6.06 6.29 7.60", "Re 4.21 9.72 8.15", "Re 1.64 8.93 8.30", "Re 3.59 2.43 8.62", "Re 0.90 1.63 8.87", "Re 1.73 4.26 9.29", "Re 4.24 5.08 9.51", "Re 4.79 7.71 9.67", "Re 1.94 6.74 9.92", "Re 4.39 0.31 10.50", "Re 5.18 3.10 10.83", "Re 3.02 9.52 10.86", "Re 2.61 2.16 10.96", "Re 3.50 7.06 11.91", "Re 2.33 4.67 11.94", "Re 6.04 7.84 12.06", "Re 5.12 5.11 12.53", "Re 1.02 1.70 12.88", "Re 3.90 2.68 13.19", "Re 3.52 0.05 13.20", "Re 2.49 9.10 13.59", "Re 1.69 6.45 14.05", "Re 4.35 7.26 14.30", "Re 0.94 3.90 14.60", "Re 3.50 4.70 14.77", "Re 5.34 1.25 15.28", "Re 2.69 2.00 15.32", "Re 6.13 8.55 15.70", "Re 3.57 9.26 15.97", "Re 5.45 5.90 16.33", "Re 2.77 6.70 16.52", "Re 4.64 3.32 16.85", "Re 2.04 4.07 17.03", "Re 3.93 0.72 17.50", "Re 1.32 1.46 17.66", "Re 4.67 7.94 18.04", "Re 1.99 8.74 18.21", "Re 3.88 5.35 18.58", "Re 1.33 6.11 18.82", "Re 3.30 2.77 19.21", "Re 0.63 3.55 19.24", "Re 2.48 0.12 19.79", "Re 5.06 0.91 19.94", "Re 3.11 7.41 20.26", "Re 5.80 8.21 20.52", "Re 4.97 5.58 20.93", "Re 2.46 4.76 21.15", "Re 1.91 2.13 21.31", "Re 4.76 3.10 21.57", "Re 2.31 9.53 22.15", "Re 1.52 6.74 22.48", "Re 3.68 0.31 22.50", "Re 4.08 7.68 22.61"]}, "notes_on_the_results": {"doubts": ["The grains are distorted even in their middles (an atom's neighbours lie up to 0.13 Å from their places), so the two boundaries interact. ", "Its other forms may differ from it only in their grains' thickness."]}, "run_times": ["search for the boundary's low forms, on the learned potential NEP89 (in LAMMPS) and the learned potential PET-MAD, 2 runs: 414 to 457 s each on 16 vCPUs (AMD EPYC).", "r²SCAN relaxation of the bulk, in our DFT code (2 atoms): 26 s on 16 vCPUs (AMD EPYC).", "r²SCAN relaxation of one form of the boundary, with single points of it and of the perfect crystal, in our DFT code, 3 runs (80 to 84 atoms): 1,053 to 1,624 s each on 16 vCPUs (Intel Xeon).", "r²SCAN relaxation of one form of the boundary, with single points of it and of the perfect crystal, in our DFT code (170 atoms): 993 s on 32 vCPUs (Intel Xeon).", "r²SCAN single points of the bicrystal and the perfect crystal, in our DFT code (80 atoms): 1,514 s on 16 vCPUs (Intel Xeon).", "search for the weakest cut, on the learned potential PET-MAD (80 atoms): 168 s on 16 vCPUs (AMD EPYC).", "r²SCAN relaxation and single point of the cleaved cell, in our DFT code, 2 runs (80 atoms): 1,274 to 3,725 s each on 16 vCPUs (AMD EPYC, Intel Xeon).", "PBEsol relaxation of the bulk, in our DFT code (2 atoms): 17 s on 16 vCPUs (AMD EPYC).", "PBEsol single points of the bicrystal and the perfect crystal, in our DFT code (80 atoms): 23 s on one H100.", "PBEsol single point of the cleaved cell, in our DFT code (80 atoms): 26 s on one H100.", "RPBE relaxation of the bulk, in our DFT code (2 atoms): 18 s on 16 vCPUs (AMD EPYC).", "RPBE single points of the bicrystal and the perfect crystal, in our DFT code (80 atoms): 26 s on one H100.", "RPBE single point of the cleaved cell, in our DFT code (80 atoms): 26 s on one H100.", "r²SCAN single points of the bicrystal and the perfect crystal, in our DFT code, 2 runs (84 to 170 atoms): 38 to 122 s each on one H100.", "search for the perfect crystal's weakest flat cut, on the learned potential PET-MAD (50 atoms): 46 s on 8 vCPUs (Intel Xeon).", "r²SCAN relaxation and single point of the cleaved cell, in our DFT code (50 atoms): 25 s on one H100."]}